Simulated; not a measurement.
{"formula": "Rb5PuO6", "space_group": "C2/m", "property": "magnetic ordering temperature, exchange couplings and magnons", "method": {"name": "r²SCAN+U (U = 1 eV on Pu) fit to collinear orders' energies, with a classical Monte Carlo", "program": "The DFT code and UppASD 6.0.2", "known_error": "Our tests had too few crystals with such spins to give its error."}, "notes": ["These values belong to the calculated collinear order, which may well not be the real one, and another order would have others.", "The couplings are from the energies of collinear orders, with the relaxed crystal held. 10 runs were made, in cells of up to 24 atoms. The k-meshes have 18 to 24 points.", "The Curie–Weiss temperature is much rougher than an ordering temperature, and can have the wrong sign where couplings compete.", "With the same couplings, quantum spins S would have mean-field and Curie–Weiss temperatures (S + 1)/S times as large as these classical ones.", "With a U the couplings and magnons may still be too strong. Classical spins order too low, which can hide that in the temperature.", "The remaining notes are on the crystal's structure and ground state.", "With spin–orbit coupling a gap in r²SCAN+U is usually too narrow, so it needn't be nearer the real one than the gap without.", "r²SCAN+U can choose the wrong magnetic order, or give one to a crystal that really has none."], "caution": "The crystal's structure or ground state is in some doubt; see the notes after the results.", "values": {"curie_temperature_K": null}, "structure": {"cell": {"a": 6.798, "b": 11.623, "c": 6.586, "beta": 110.4}, "sites": [["Rb", "2a", 0, 0, 0], ["Rb", "4g", 0, 0.331, 0], ["Rb", "4h", 0, 0.1658, 0.5], ["Pu", "2d", 0, 0.5, 0.5], ["O", "4i", 0.3222, 0, 0.6898], ["O", "8j", 0.1857, 0.3771, 0.6918]], "relaxed_in": "r²SCAN+U (U = 1 eV on Pu)", "starting_structure": "a calculated one from the Alexandria database"}, "ground_state": {"method": "r²SCAN+U", "program": "dft", "energy_above_hull_meV_per_atom": 0, "magnetic_order": "ferromagnetic", "kind_of_order_is_decided_in_this_method": false}, "notes_on_the_results": {"notes": ["Because of the f moments of Pu, none of the figures below is given as a value.", "They are fitted to E = −Σ J e·e over pairs of unit vectors, so a positive J favours parallel spins. There are 5 couplings, out to 8.5 Å, which take in those of longer bonds. They have as many terms as there are energies, so nothing tests the fit. The spins are Pu 1.0 μB, as their shares of the net moment when all are parallel. Spin–orbit coupling is left out, and the functional describes the f moments of Pu badly, so what follows may be far from the truth.", "The chief couplings in meV, each with the first atom's number of such neighbours: Pu–Pu +0.01 (2 at 6.59 Å), +0.01 (4 at 6.73 Å), 0.00 (2 at 6.80 Å), −0.01 (2 at 7.64 Å), −0.01 (4 at 8.55 Å).", "All of one atom's couplings add up to: Pu 0.00 meV.", "Cooled in UppASD, the model ends in a spiral with a period of about 16 Å, 0.03 meV per spin below this order. That gain is 91.3% of the cooled state's energy. In that state the Pu–Pu pairs at 7.64 Å that are parallel in this order have a mean cosine of −0.98, and the Pu–Pu pairs at 8.55 Å that are parallel in this order have a mean cosine of −0.71.", "In a classical Monte Carlo (UppASD) the cooled state orders at 0.13 K, against 0.21 K in mean field. That state isn't the collinear order that was calculated. The Curie–Weiss temperature is +0.02 K for these classical spins.", "The remaining notes are on the crystal's structure and ground state.", "The ground state's moments on plutonium are the spins alone, without the orbital moments that spin–orbit coupling brings. The real moments on plutonium, and their order, may be quite different, or they may vanish.", "The magnetic order is undecided, since the lowest states are too close to rank with confidence."]}, "run_times": {"this_property": ["r²SCAN+U single point, 8 runs (24 atoms, spin-polarised): from 13 s to 25 s (both of those: 24 k-points) on 16 vCPUs, summing to 2.6 min.", "r²SCAN+U single point, 2 runs (24 atoms, 18 k-points, spin-polarised): 28 s to 1.8 min each on 4 vCPUs.", "UppASD, classical Heisenberg Monte Carlo temperature scan with the model's ground state (1 spin and 7 couplings per cell, supercells of some thousands of spins): 11 s on 16 vCPUs (AMD EPYC).", "Together these used 53 vCPU-minutes."]}}